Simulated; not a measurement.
{"formula": "BaSrMgSn", "space_group": "F-43m", "property": "plasma frequency and Fermi velocity", "method": {"name": "r²SCAN", "program": "The DFT code and BoltzTraP2 26.3.1", "known_error": "In our tests on 28 metals, its plasma frequencies missed the measured ones by 13% in the median and were mostly too high, most of all in the magnets Fe and FeSn, at 1.7 and 2.6 times the measured."}, "notes": ["BoltzTraP2 interpolated the bands from 816 irreducible k-points. The sums over the Fermi surface are at 300 K, without spin–orbit coupling. The plasma frequency is Drude's, unscreened. All electrons are taken to have one mean free path λ, which isn't calculated. Correlations that make electrons heavier are left out."], "structure": {"cell": {"a": 8.346}, "sites": [["Ba", "4a", 0, 0, 0], ["Sr", "4b", 0.5, 0.5, 0.5], ["Mg", "4c", 0.25, 0.25, 0.25], ["Sn", "4d", 0.75, 0.75, 0.75]], "relaxed_in": "r²SCAN", "starting_structure": "a calculated one from the Alexandria database"}, "values": {"plasma_frequency_eV": 1.99, "rms_fermi_velocity_1e5_m_per_s": 5.28, "resistivity_times_mean_free_path_1e-16_ohm_m2": 72.4}, "ground_state": {"method": "r²SCAN", "program": "dft", "energy_above_hull_meV_per_atom": 147, "magnetic_order": "none"}, "notes_on_the_results": {"notes": ["On their own k-mesh, these sums have 0.20 states per eV and atom at the Fermi level."]}, "run_times": {"this_property": ["r²SCAN single point with band energies, 8 runs (4 atoms, 7×7×7 k-mesh): from 6 s (bands at 56 k-points) to 36 s (bands at 320 k-points) on 4 vCPUs (AMD EPYC), summing to 3.0 min.", "r²SCAN single point with band energies (4 atoms, 7×7×7 k-mesh, bands at 816 k-points): 15 s on 16 vCPUs (Intel Xeon).", "BoltzTraP2, band interpolation and Boltzmann transport, 5 runs (4 atoms): from 6 s (4 bands, 29 irreducible k-points) to 17 s (4 bands, 816 irreducible k-points) on 4 vCPUs (AMD EPYC), summing to 47 s.", "Together these used 19 vCPU-minutes."]}}